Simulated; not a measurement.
{"formula": "HfNCl", "space_group": "R-3m", "property": "phonon spectrum", "method": {"name": "harmonic phonons by finite displacements in r²SCAN+rVV10", "program": "The DFT code for the forces and phonopy 4.13 for the interpolation, with our own scripts for the force constants and sums", "known_error": "In our tests of r²SCAN on insulators without moments, the highest optical frequency at Γ, without any longitudinal shift, was typically 1.3% from the measured one (91 crystals) and the entropy at 298 K 1.2% (62), with nine in ten within about 6 and 4%, but one soft polar mode was 30% too low."}, "notes": ["The force constants are from frozen waves at 4 distinct wavevectors, on a superlattice that is at least 7 Å across.", "The LO–TO splitting is from Born charges and ε∞ found by perturbation theory with r²SCAN.", "The optical frequencies at Γ are without the shift of the longitudinal modes.", "The sums over the modes are given whether or not the crystal survives to each temperature, and leave out anharmonicity and thermal expansion.", "An instability between the calculated wavevectors could be missed, as could a weak one to a uniform strain.", "The Debye temperature is that of a Debye spectrum with the same mean frequency, and can lie far from the usual one, which rests on the sound waves.", "The dispersion's lines are in the reciprocal axes of the conventional cell, and run from Γ up to the wave that doubles the primitive cell. A point with * is interpolated, which is least sure for the lowest branches, and can make a real mode imaginary. At ζ = 0 the longitudinal modes have their shift for that direction. On a superlattice under 10 Å across, a low mode with * can be off by half or more, as one was in our test of HfVGe.", "Wavevectors q are in the reciprocal axes of the conventional cell.", "The values leave out spin–orbit coupling.", "The remaining notes are on the crystal's structure and ground state.", "The gap in r²SCAN+rVV10 is typically 20 to 30% too narrow, by our tests."], "caution": "Some of these results are doubtful; see the notes after them.", "values": {"has_imaginary_modes": false, "highest_frequency_cm-1": 751, "optical_frequencies_at_gamma_cm-1": [109, 109, 150, 150, 156, 156, 162, 251, 289, 549, 549, 615, 620, 635, 635], "highest_longitudinal_frequency_at_gamma_cm-1": 706, "frequencies_at_zone_boundary_cm-1": {"q = (0, 0, 3/2)": [14, 14, 29, 107, 107, 152, 152, 154, 154, 156, 279, 282, 549, 549, 615, 635, 635, 663], "q = (0, 1/2, 1)": [100, 120, 133, 148, 159, 170, 194, 195, 213, 227, 235, 243, 467, 479, 517, 633, 703, 740], "q = (1/2, 0, 1/2)": [100, 121, 133, 148, 165, 165, 190, 194, 215, 226, 238, 241, 467, 479, 517, 633, 702, 741]}, "dispersion_cm-1": {"(ζ, 0, 0)": {"ζ = 0": [0, 0, 0, 109, 109, 150, 155, 155, 162, 181, 251, 289, 549, 615, 620, 635, 635, 706], "ζ = 3/8*": [92, 104, 135, 144, 162, 163, 184, 190, 210, 224, 235, 242, 480, 493, 526, 633, 703, 746], "ζ = 3/4*": [72, 72, 118, 130, 157, 161, 164, 172, 198, 200, 241, 257, 510, 526, 550, 634, 701, 746], "ζ = 9/8*": [36, 40, 69, 115, 132, 152, 157, 159, 171, 178, 256, 273, 538, 572, 578, 634, 677, 713], "ζ = 3/2": [100, 120, 133, 148, 159, 170, 194, 195, 213, 227, 235, 243, 467, 479, 517, 633, 703, 740]}, "(ζ, ζ, 0)": {"ζ = 0": [0, 0, 0, 109, 109, 150, 155, 155, 162, 181, 251, 289, 549, 615, 620, 635, 635, 706], "ζ = 1/6*": [81, 96, 119, 144, 157, 166, 173, 177, 199, 204, 236, 251, 501, 523, 538, 632, 706, 742], "ζ = 1/4*": [110, 125, 140, 170, 170, 174, 186, 192, 210, 212, 226, 237, 469, 495, 525, 646, 695, 718], "ζ = 1/3*": [120, 120, 170, 179, 179, 185, 190, 191, 208, 208, 224, 231, 469, 469, 537, 675, 676, 690], "ζ = 1/2": [100, 120, 133, 148, 159, 170, 194, 195, 213, 227, 235, 243, 467, 479, 517, 633, 703, 740]}, "(0, 0, ζ)": {"ζ = 0": [0, 0, 0, 109, 109, 150, 150, 155, 155, 162, 271, 289, 549, 549, 615, 635, 635, 663], "ζ = 3/8*": [5, 5, 11, 109, 109, 150, 150, 155, 155, 161, 272, 288, 549, 549, 615, 635, 635, 663], "ζ = 3/4*": [10, 10, 20, 108, 108, 150, 150, 155, 155, 159, 274, 286, 549, 549, 615, 635, 635, 663], "ζ = 9/8*": [13, 13, 27, 108, 108, 151, 151, 154, 154, 157, 277, 284, 549, 549, 615, 635, 635, 663], "ζ = 3/2": [14, 14, 29, 107, 107, 152, 152, 154, 154, 156, 279, 282, 549, 549, 615, 635, 635, 663]}}, "density_of_states": {"bin_width_cm-1": 40, "percent_of_modes": [1, 3, 9, 13, 22, 14, 5, 0, 0, 0, 0, 4, 6, 6, 1, 4, 2, 6, 4]}, "mean_frequency_cm-1": 313, "mean_frequency_by_element_cm-1": {"Hf": 159, "N": 587, "Cl": 194}, "debye_temperature_of_the_mean_frequency_K": 601, "widest_gap_cm-1": 176, "branch_groups": [{"branches": 12, "range_cm-1": [0, 289], "kinetic_energy_percent": {"Cl": 50, "Hf": 49}}, {"branches": 6, "range_cm-1": [465, 751], "kinetic_energy_percent": {"N": 97}}], "zero_point_energy_meV_per_atom": 58.3, "vibrational_free_energy_meV_per_atom": {"50 K": 58, "100 K": 56, "200 K": 44, "298 K": 24, "600 K": -76, "1000 K": -264}, "vibrational_entropy_J_per_K_mol_atoms": {"50 K": 1.6, "100 K": 6.6, "200 K": 16.1, "298 K": 23.5, "600 K": 38.8, "1000 K": 51.0}, "isochoric_heat_capacity_J_per_K_mol_atoms": {"50 K": 3.9, "100 K": 10.5, "200 K": 16.8, "298 K": 20.0, "600 K": 23.4, "1000 K": 24.3}, "isochoric_specific_heat_at_298_K_J_per_g_K": 0.263, "mean_on_site_force_constant_N_per_m": {"Hf": 341, "N": 297, "Cl": 84}, "rms_displacement_along_one_axis_at_298_K_Å": {"Hf": 0.065, "N": 0.072, "Cl": 0.091}, "rms_displacement_along_one_axis_at_0_K_Å": {"Hf": 0.028, "N": 0.049, "Cl": 0.052}, "rms_displacement_by_axis_at_298_K_Å": {"Hf": {"c": 0.073, "perpendicular to c": 0.06}, "N": {"c": 0.078, "perpendicular to c": 0.069}, "Cl": {"c": 0.084, "perpendicular to c": 0.094}}}, "measured": ["Measured: highest zone-centre phonon 633 cm⁻¹ (Raman spectroscopy)."], "structure": {"cell": {"a": 3.565, "c": 27.67}, "sites": [["Hf", "6c", 0, 0, 0.1196], ["N", "6c", 0, 0, 0.1976], ["Cl", "6c", 0, 0, 0.3878]], "relaxed_in": "r²SCAN+rVV10", "starting_structure": "a calculated one from the Materials Project"}, "ground_state": {"method": "r²SCAN+rVV10", "program": "dft", "energy_above_hull_meV_per_atom": 0, "magnetic_order": "none"}, "notes_on_the_results": {"notes": ["The zone's boundary is listed only where a wave doubles the cell. The softest mode there has 80% of its kinetic energy on Hf and 14% on Cl, and moves the atoms mostly perpendicular to c.", "The displacements are rough, since they rest on long waves that slide layers, chains or molecules past one another."]}, "run_times": {"this_property": ["r²SCAN+rVV10 single point (6 atoms, 392 k-points): 11 s on 4 vCPUs (AMD EPYC).", "r²SCAN+rVV10 single point, 22 runs: from 10 s (6 atoms, 392 k-points) to 23 s (12 atoms, 196 k-points) on 16 vCPUs (AMD EPYC), summing to 5.8 min.", "r²SCAN DFPT permittivity and Born charges with their ground state (6 atoms, 169 k-points, further k-points of its own for the field's response): 24 s on 4 vCPUs (AMD EPYC).", "phonopy, phonon spectrum and thermal properties from given force constants (6 atoms): 2 s on 4 vCPUs (Intel Xeon).", "phonopy, phonon density of states from given force constants (6 atoms): 1 s on 4 vCPUs (Intel Xeon).", "phonopy, phonon dispersion from given force constants (6 atoms): 1 s on 4 vCPUs (Intel Xeon).", "Together these used 96 vCPU-minutes."]}}